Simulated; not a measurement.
{"material": "amorphous SiO₂/largely crystalline HfO₂ with an oxide layer of Nb", "family": "dipole layers between amorphous silica and largely crystalline hafnia", "design": {"dopant": "Nb", "codopant": null, "share": 50}, "added_cations_1e14_per_cm2": {"Nb": 7.26}, "method": "Learned potentials made this structure. NEP89 quenched the two films, and PET-MAD relaxed them, and then, with every mass set to 25 u, melted the middle of the stack at 5000 K, held it at 3200 K for 4.5 ps, cooled it to 1400 K in 9 ps and then to 100 K, and relaxed it. r²SCAN at 500 eV (PAW, Γ point, dipole correction) then relaxed it for up to 12 steps, towards 0.12 eV/Å. Atoms tagged 0 stayed where the potentials put them, and those tagged 2 moved as one body. The undoped stacks' and crystalline oxides' values were calculated beforehand in the DFT code, with the same PAW files. A threshold shift is the vacuum step of a blank, which is the same stack with a layer of HfO₂, less this stack's.", "check_against_measurements": "This method missed its check: for six elements, differences between mean shifts were 0.32 V off, where 0.25 was allowed and predicting no change gives 0.44. That supports a large change's direction, and not its size. The other quantities are unchecked. No measured shift was compared for Nb.", "limits": "There is no silicon channel, gate metal or fixed charge, and the layer was put at the interface by hand. The potentials have no explicit long-range electrostatics. PET-MAD's energies favour large dipoles more than r²SCAN's do, so it probably exaggerates differences between layers. The slab's free faces can set its gap. The melt's height is fixed by an assumed volume for each oxide, which the added thickness mostly repeats.", "note": "This is one small glass. Its step scatters from glass to glass by 0.6 to 1.2 V, depending on the layer, so only the mean of many is a prediction. A state's shares are as the DFT code divides it among the atoms, and another division would give other shares.", "zero_of_the_shifts": "The blank only adds HfO₂ to HfO₂, which should shift nothing, yet its vacuum step lies 0.26 ± 0.05 V from that of the stack with no layer, for an unknown cause. So the zero of these shifts is unsure by about that much, and those from the blank were mostly more negative than the measured ones. This layer's mean shift is negative from the blank and positive from the stack with no layer, so the calculation doesn't show which way it moves a threshold.", "threshold_shift_of_all_cells_V": {"mean": -0.194, "standard_error": 0.054, "cells": 128, "mean_from_the_stack_with_no_layer": 0.071}, "r2SCAN": {"vacuum_step_hafnia_less_silica_eV": -1.78, "slab_gap_eV": 3.381, "highest_filled_state_shares": {"O": 0.94, "Si": 0.0, "Hf": 0.05, "Nb": 0.0}, "lowest_empty_state_shares": {"O": 0.31, "Si": 0.0, "Hf": 0.04, "Nb": 0.65}, "threshold_shift_V": 0.188, "largest_force_left_eV_per_angstrom": 0.618, "dopants": {"Nb": {"effective_coordination_number": 4.33, "oxygen_bond_angstrom": 1.897, "share_of_its_oxygens_on_Si": 0.23, "share_of_its_oxygens_on_Hf": 0.53}}, "Si_O_Si_bridges": 44, "oxygens_on_one_Si": 8, "O_O_bonds": 0}, "structure_from_the_learned_potentials": {"cell_angstrom": [10.5, 10.5, 30.0], "elements": "O O O Si O Si O Si O O O Si Si O Si O Si O O Si O O O Si Si O O O Si Si O Si O Si O Si O Si O Si O O Si O Si O O O O Si O O O O O O O O O O Si O Si O Si O O O O O Si O O O O O Hf O Hf Hf Hf Hf O O O O Hf O O Hf O O Hf O O Hf O O Hf O O O Hf O O O O Hf O Hf Hf O O O Hf O Hf O Hf O Hf O O Hf O O O O O O O O O O Hf Hf O Hf O Hf O O Hf O O O Nb Nb Nb Nb O O Nb Nb O Nb O O O O O O O O O O O O Nb O O O", "tags": "0001011001011100000101101101110001101010100110110100101011000011010100011111211122112121222222122211211121212212221112121112222121121121221221121111111111111111111111111111", "positions_angstrom": [[5.747, 2.725, 7.71], [1.735, 3.892, 5.741], [0.318, 4.396, 7.888], [6.474, 2.845, 9.162], [6.294, 5.914, 7.57], [4.059, 5.682, 12.475], [2.774, 4.699, 12.309], [0.259, 4.372, 6.261], [9.318, 0.576, 5.48], [0.577, 5.89, 12.2], [5.131, 6.697, 5.474], [0.609, 0.243, 14.102], [0.618, 5.157, 9.234], [0.35, 3.155, 12.243], [8.843, 1.992, 6.14], [10.344, 5.91, 5.857], [7.461, 5.685, 8.672], [9.013, 8.357, 6.12], [1.593, 8.544, 7.844], [7.948, 8.747, 12.265], [6.5, 4.325, 5.519], [5.522, 8.709, 9.921], [4.171, 0.118, 17.393], [5.953, 2.95, 6.121], [1.628, 7.907, 9.325], [6.54, 7.946, 12.152], [3.918, 0.04, 8.707], [1.355, 4.13, 10.22], [10.196, 6.874, 11.241], [4.194, 8.96, 9.048], [9.634, 3.344, 5.65], [9.035, 6.769, 6.322], [1.346, 0.962, 8.512], [1.259, 4.444, 11.807], [6.182, 0.808, 12.004], [6.416, 5.857, 5.941], [9.823, 5.776, 10.061], [2.049, 9.017, 6.361], [7.208, 1.437, 9.582], [10.226, 0.905, 8.543], [6.998, 6.492, 9.999], [4.352, 7.884, 7.813], [3.193, 3.701, 6.47], [1.692, 6.333, 8.992], [5.888, 7.377, 10.787], [0.735, 9.336, 5.504], [2.958, 8.503, 9.995], [4.569, 6.496, 11.166], [9.304, 1.963, 7.709], [7.528, 0.842, 11.056], [8.743, 6.346, 7.894], [9.842, 10.011, 7.816], [8.49, 1.876, 11.915], [4.4, 3.028, 5.556], [9.073, 7.592, 12.127], [3.531, 5.275, 6.95], [5.485, 3.122, 10.417], [3.8, 2.2, 12.699], [7.236, 1.981, 5.805], [2.794, 10.474, 6.469], [9.833, 9.723, 6.216], [7.792, 6.409, 5.366], [10.111, 1.795, 11.678], [0.236, 0.62, 12.576], [3.943, 6.858, 6.577], [10.065, 1.294, 10.12], [7.516, 4.09, 8.989], [0.875, 9.139, 19.077], [2.828, 7.73, 5.763], [3.059, 2.506, 7.592], [2.815, 0.906, 7.821], [8.11, 9.826, 11.038], [1.684, 2.662, 16.548], [1.148, 4.386, 19.063], [7.656, 7.268, 19.32], [1.73, 0.151, 17.149], [0.417, 5.575, 24.203], [3.288, 2.207, 19.971], [4.066, 4.026, 20.174], [0.097, 10.263, 20.564], [2.168, 8.24, 23.099], [7.415, 5.576, 24.203], [8.52, 0.346, 20.117], [4.815, 0.11, 14.739], [7.417, 6.828, 22.62], [4.424, 4.334, 18.308], [9.166, 8.239, 23.101], [9.776, 3.155, 17.488], [7.414, 4.104, 22.816], [5.663, 2.988, 23.105], [0.415, 9.354, 22.816], [9.164, 4.428, 24.631], [7.417, 0.324, 24.209], [7.414, 1.578, 22.628], [7.271, 0.376, 15.84], [0.416, 0.323, 24.21], [5.67, 9.676, 24.631], [2.166, 4.426, 24.633], [5.798, 3.98, 17.06], [1.979, 0.065, 21.125], [7.418, 9.357, 22.812], [5.382, 5.678, 20.45], [7.446, 5.806, 20.542], [7.441, 5.226, 17.046], [5.661, 1.62, 24.582], [9.627, 5.444, 20.654], [2.164, 6.868, 24.571], [9.752, 3.709, 19.544], [5.666, 6.871, 24.573], [3.914, 5.576, 24.201], [3.143, 1.258, 15.974], [3.912, 4.103, 22.813], [9.164, 9.675, 24.634], [9.167, 1.618, 24.582], [3.825, 0.536, 20.76], [7.688, 4.059, 19.528], [7.341, 9.164, 20.179], [2.163, 1.616, 24.584], [0.946, 6.334, 20.11], [5.663, 4.43, 24.627], [0.788, 4.552, 17.013], [6.569, 2.065, 18.287], [3.746, 9.234, 19.513], [2.164, 2.986, 23.108], [0.415, 6.827, 22.618], [3.916, 6.828, 22.618], [2.168, 9.674, 24.629], [5.922, 0.34, 20.557], [9.168, 6.869, 24.575], [5.674, 8.209, 21.032], [2.076, 7.829, 21.089], [0.416, 1.576, 22.626], [9.255, 8.645, 21.009], [10.296, 8.145, 16.715], [9.164, 2.988, 23.107], [3.917, 7.218, 20.474], [3.913, 1.577, 22.626], [5.668, 8.24, 23.099], [0.244, 1.505, 19.238], [3.918, 0.323, 24.209], [3.92, 9.356, 22.815], [9.366, 10.493, 17.421], [7.245, 1.937, 20.383], [0.416, 4.103, 22.816], [7.971, 7.935, 15.894], [9.1, 2.666, 21.068], [3.568, 6.586, 15.533], [6.42, 0.524, 14.086], [5.336, 2.839, 12.35], [6.027, 0.536, 17.309], [10.143, 0.896, 15.277], [6.684, 9.662, 18.27], [9.319, 9.336, 15.795], [8.836, 6.46, 16.84], [3.255, 8.205, 16.428], [0.137, 1.36, 17.359], [2.139, 0.594, 14.417], [4.994, 5.542, 15.977], [3.709, 6.756, 13.658], [10.165, 6.031, 18.214], [5.262, 4.688, 12.896], [7.866, 9.62, 13.642], [2.537, 7.102, 18.712], [0.455, 8.084, 10.433], [6.441, 2.376, 13.958], [2.164, 5.512, 15.903], [5.636, 3.017, 21.056], [2.694, 5.412, 20.713], [2.508, 8.987, 18.122], [9.874, 5.425, 15.752], [0.109, 9.2, 14.338], [4.889, 2.378, 16.242]]}, "structure_after_r2SCAN": {"cell_angstrom": [10.5, 10.5, 30.0], "elements": "O O O Si O Si O Si O O O Si Si O Si O Si O O Si O O O Si Si O O O Si Si O Si O Si O Si O Si O Si O O Si O Si O O O O Si O O O O O O O O O O Si O Si O Si O O O O O Si O O O O O Hf O Hf Hf Hf Hf O O O O Hf O O Hf O O Hf O O Hf O O Hf O O O Hf O O O O Hf O Hf Hf O O O Hf O Hf O Hf O Hf O O Hf O O O O O O O O O O Hf Hf O Hf O Hf O O Hf O O O Nb Nb Nb Nb O O Nb Nb O Nb O O O O O O O O O O O O Nb O O O", "tags": "0001011001011100000101101101110001101010100110110100101011000011010100011111211122112121222222122211211121212212221112121112222121121121221221121111111111111111111111111111", "positions_angstrom": [[5.747, 2.725, 7.71], [1.735, 3.892, 5.741], [0.318, 4.396, 7.888], [6.493, 2.824, 9.162], [6.294, 5.914, 7.57], [4.122, 5.538, 12.546], [2.813, 4.601, 12.327], [0.259, 4.372, 6.261], [9.318, 0.576, 5.48], [0.623, 5.827, 12.183], [5.131, 6.697, 5.474], [0.76, -0.04, 14.026], [0.66, 5.124, 9.236], [0.392, 3.085, 12.224], [8.843, 1.992, 6.14], [10.344, 5.91, 5.857], [7.461, 5.685, 8.672], [9.013, 8.357, 6.12], [1.593, 8.544, 7.844], [7.987, 8.677, 12.207], [6.5, 4.325, 5.519], [5.494, 8.667, 9.948], [4.322, -0.451, 17.265], [5.953, 2.95, 6.121], [1.63, 7.89, 9.318], [6.556, 7.92, 12.153], [3.918, 0.04, 8.707], [1.416, 4.099, 10.207], [10.229, 6.806, 11.231], [4.189, 8.955, 9.053], [9.634, 3.344, 5.65], [9.035, 6.769, 6.322], [1.346, 0.962, 8.512], [1.307, 4.375, 11.801], [6.236, 0.718, 11.966], [6.416, 5.857, 5.941], [9.853, 5.717, 10.053], [2.049, 9.017, 6.361], [7.276, 1.43, 9.578], [10.226, 0.905, 8.543], [6.972, 6.468, 10.005], [4.352, 7.884, 7.813], [3.193, 3.701, 6.47], [1.712, 6.317, 8.981], [5.864, 7.337, 10.817], [0.735, 9.336, 5.504], [2.95, 8.493, 9.992], [4.565, 6.466, 11.286], [9.304, 1.963, 7.709], [7.588, 0.772, 11.032], [8.743, 6.346, 7.894], [9.842, 10.011, 7.816], [8.547, 1.756, 11.957], [4.4, 3.028, 5.556], [9.078, 7.491, 12.1], [3.531, 5.275, 6.95], [5.492, 3.041, 10.407], [3.811, 2.076, 12.664], [7.236, 1.981, 5.805], [2.794, 10.474, 6.469], [9.833, 9.723, 6.216], [7.792, 6.409, 5.366], [10.166, 1.711, 11.699], [0.329, 0.537, 12.581], [3.943, 6.858, 6.577], [10.081, 1.244, 10.13], [7.516, 4.09, 8.989], [0.448, 8.297, 19.14], [2.828, 7.73, 5.763], [3.059, 2.506, 7.592], [2.815, 0.906, 7.821], [8.151, 9.746, 10.969], [1.726, 2.046, 16.774], [0.776, 3.803, 19.173], [7.134, 6.761, 19.419], [1.742, -0.481, 17.212], [0.049, 5.018, 24.238], [3.004, 1.6, 20.001], [3.775, 3.436, 20.206], [-0.227, 9.537, 20.596], [1.8, 7.683, 23.133], [7.048, 5.019, 24.238], [8.267, -0.241, 20.36], [4.875, -0.152, 14.625], [7.049, 6.271, 22.654], [4.304, 3.734, 18.395], [8.798, 7.682, 23.136], [9.743, 2.526, 17.443], [7.046, 3.547, 22.85], [5.295, 2.432, 23.14], [0.047, 8.798, 22.85], [8.796, 3.871, 24.665], [7.049, -0.233, 24.244], [7.046, 1.021, 22.662], [7.272, 0.153, 15.838], [0.048, -0.234, 24.244], [5.303, 9.12, 24.665], [1.798, 3.869, 24.667], [5.919, 3.511, 17.346], [1.621, -0.544, 21.189], [7.051, 8.8, 22.846], [5.015, 5.122, 20.577], [7.053, 5.305, 20.586], [7.604, 4.607, 16.638], [5.293, 1.063, 24.616], [9.22, 4.987, 20.564], [1.796, 6.311, 24.605], [9.269, 3.341, 19.384], [5.298, 6.314, 24.608], [3.547, 5.019, 24.236], [3.275, 0.774, 16.053], [3.544, 3.546, 22.848], [8.796, 9.118, 24.668], [8.8, 1.061, 24.616], [3.446, -0.111, 20.753], [7.259, 3.858, 19.134], [6.99, 8.595, 20.252], [1.795, 1.059, 24.618], [0.631, 5.789, 20.147], [5.295, 3.873, 24.662], [0.878, 3.879, 17.098], [6.641, 1.55, 18.436], [3.284, 8.661, 19.415], [1.796, 2.429, 23.142], [0.048, 6.27, 22.652], [3.548, 6.272, 22.652], [1.8, 9.117, 24.663], [5.565, -0.251, 20.581], [8.8, 6.312, 24.61], [5.248, 7.699, 21.071], [1.738, 7.266, 21.129], [0.048, 1.019, 22.66], [8.882, 7.97, 21.062], [10.794, 7.602, 16.551], [8.796, 2.431, 23.141], [3.561, 6.626, 20.498], [3.545, 1.02, 22.66], [5.301, 7.683, 23.133], [0.032, 0.682, 19.243], [3.55, -0.234, 24.243], [3.552, 8.799, 22.849], [9.413, 9.789, 17.275], [6.917, 1.265, 20.488], [0.048, 3.546, 22.85], [8.4, 7.36, 15.531], [8.654, 2.332, 20.969], [3.646, 5.983, 15.725], [6.489, 0.353, 14.075], [5.363, 2.681, 12.34], [6.108, 0.087, 17.311], [10.276, 0.384, 15.289], [6.746, 9.212, 18.316], [9.718, 8.746, 15.645], [9.0, 5.743, 16.471], [3.167, 7.548, 16.615], [0.12, 0.748, 17.408], [2.26, 0.322, 14.432], [5.15, 5.167, 16.311], [3.822, 6.42, 13.887], [9.94, 5.454, 18.082], [5.34, 4.532, 12.865], [7.981, 9.53, 13.584], [2.194, 6.358, 18.753], [0.457, 8.036, 10.43], [6.41, 2.201, 14.001], [2.342, 4.751, 16.024], [5.379, 2.49, 21.079], [2.36, 4.824, 20.765], [2.042, 8.231, 18.053], [10.192, 4.676, 15.594], [0.373, 8.861, 14.094], [4.984, 1.936, 16.438]]}, "run_times": ["melt and quench of 2 cells with the learned potential PET-MAD, 64 runs (172 atoms): 2,460 to 5,323 s each on 4 vCPUs (AMD EPYC, Intel Xeon).", "r²SCAN relaxation, 128 runs (172 atoms): 103 to 619 s each on 16 vCPUs (AMD EPYC, Intel Xeon).", "HSE06 single point, 4 runs (172 atoms): 422 to 573 s each on 16 vCPUs (AMD EPYC)."]}